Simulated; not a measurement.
{"formula": "FeIr2", "space_group": "Cm", "property": "Mössbauer parameters", "of": {"nucleus": "193Ir"}, "method": {"name": "r²SCAN", "program": "dft", "known_error": "These runs use the DFT code's usual PAW data, as the ground state did."}, "notes": ["The hyperfine field rests on the calculated magnetic order, leaves out its orbital and dipolar parts, which can be as large, and isn't given as a value. It has hardly been tested at this nucleus, and may be several times off.", "Spin–orbit coupling is left out, which can move the gradients at and beside Ir. In our tests it moved some heavy elements' by next to nothing, and Bi's in Bi₂Se₃ by over half.", "The gradients are those of the magnetic state, whose order, uneven filling of the orbitals or slight distortion can give a site a gradient or an asymmetry that the structure's symmetry forbids.", "The remaining notes are on the crystal's structure and ground state.", "r²SCAN puts the magnetic metals Cr, Fe and Co too low in energy beside many of their compounds, so one that has been made can seem unstable, most of all where that element is among its competing phases.", "r²SCAN can give a metal moments that are too large, or that the real one lacks, and can choose the wrong order."], "values": {"sites": {"Ir1": {"isomer_shift_mm_per_s": 0.4, "quadrupole_splitting_mm_per_s": -0.76, "Vzz_1e21_V_per_m2": -4.93, "asymmetry": 0.09, "Vzz_axis": "at 20° to its shortest bond (to Fe)", "contact_hyperfine_field_T": null}, "Ir2": {"isomer_shift_mm_per_s": 0.37, "quadrupole_splitting_mm_per_s": -0.74, "Vzz_1e21_V_per_m2": -4.35, "asymmetry": 0.79, "Vzz_axis": "at 58° to its shortest bond (to Ir)", "contact_hyperfine_field_T": null}, "Ir3": {"isomer_shift_mm_per_s": 0.39, "quadrupole_splitting_mm_per_s": 0.43, "Vzz_1e21_V_per_m2": 2.78, "asymmetry": 0.27, "Vzz_axis": "at 38° to its shortest bond (to Ir)", "contact_hyperfine_field_T": null}, "Ir4": {"isomer_shift_mm_per_s": 0.46, "quadrupole_splitting_mm_per_s": -0.65, "Vzz_1e21_V_per_m2": -4.17, "asymmetry": 0.15, "Vzz_axis": "along b (towards a neighbouring Ir)", "contact_hyperfine_field_T": null}}, "mean_isomer_shift_mm_per_s": 0.4}, "structure": {"cell": {"a": 9.772, "b": 2.71, "c": 6.382, "beta": 104.5}, "sites": [["Fe", "2a", 0, 0, 0], ["Fe", "2a", 0.3303, 0, 0.6766], ["Ir", "2a", 0.0527, 0, 0.6213], ["Ir", "2a", 0.3876, 0, 0.2829], ["Ir", "2a", 0.6657, 0, 0.3398], ["Ir", "2a", 0.7245, 0, 0.9485]], "relaxed_in": "r²SCAN", "starting_structure": "a calculated one from the Alexandria database"}, "ground_state": {"method": "r²SCAN", "program": "dft", "energy_above_hull_meV_per_atom": 36, "magnetic_order": "antiferromagnetic"}, "notes_on_the_results": {"notes": ["The parameters are for atoms at rest. Velocities are for the γ ray of 73 keV. The splitting has the sign of eQVzz, for the ground level's tabulated quadrupole moment Q of +751 mb (Stone, IAEA, INDC(NDS)-0833, 2021). A site's number counts its element's sites in the structure's order.", "At Ir1 the calculation gives a contact hyperfine field of size 38.6 T.", "At Ir2 the calculation gives a contact hyperfine field of size 26.0 T.", "At Ir3 the calculation gives a contact hyperfine field of size 0.2 T.", "At Ir4 the calculation gives a contact hyperfine field of size 20.8 T.", "By Löwdin's projections in the DFT code, Ir1's d orbitals hold 7.96 electrons, and dxy + dx²−y² − (dxz + dyz)/2 − dz² is +0.01, with z along the axis of Vzz; Ir2's d orbitals hold 7.94 electrons, and dxy + dx²−y² − (dxz + dyz)/2 − dz² is −0.02, with z along the axis of Vzz; Ir4's d orbitals hold 7.98 electrons, and dxy + dx²−y² − (dxz + dyz)/2 − dz² is +0.04, with z along the axis of Vzz. These counts move charge from anions to cations, so they compare only between sites with like neighbours, and to about 0.03 electron. A positive imbalance makes Vzz more positive, but uneven p orbitals, which aren't counted, often outweigh it.", "The isomer shift is against Ir metal, from the density at the nucleus by a straight line that is fitted to the measured shifts of 7 sites. So few sites make the known error itself unsure, and five of them are complex ions, which we calculated in salts of our own choice."]}, "run_times": {"this_property": ["r²SCAN single point with electric field gradients (12 atoms, 1,120 k-points, spin-polarised): 3.4 min on 16 vCPUs (Intel Xeon).", "r²SCAN single point with electric field gradients on a coarser k-mesh as a check (12 atoms, 540 k-points, spin-polarised): 34 s on 16 vCPUs (Intel Xeon).", "r²SCAN single point (12 atoms, 576 k-points, spin-polarised): 69 s on 16 vCPUs (AMD EPYC).", "Together these used 82 vCPU-minutes."]}}